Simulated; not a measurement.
{"formula": "Sr3CrO5", "space_group": "I4/mcm", "property": "magnetic ground state among collinear orders", "method": {"name": "r²SCAN+U (U = 1 eV on Cr)", "program": "dft", "known_error": "On oxides and halides with a U in our tests, it told rightly whether a magnet has a net moment or is an antiferromagnet in 158 of 184, missed measured ordered moments by 0.3 μB on average, and gave an order to 10 of 11 that really have none. Its competing phases and elements may have used any of our builds. Put on one zero, their energies agreed within 0.13 meV per atom in nine of ten, but about one magnetic run in fifty ended in another state."}, "notes": ["The moments are spins alone, and a site's is that within a sphere whose radius is about 0.4 of its atom's shortest bond.", "In our tests on oxides, the gap in r²SCAN with a U missed measured ones by 0.5 eV on average, and was about as often too wide as too narrow."], "caution": "Some of these results are doubtful; see the notes after them.", "values": {"magnetic_order": "antiferromagnetic", "kind_of_order_is_decided_in_this_method": false, "net_moment_μB_per_formula_unit": 0.0, "site_moments_μB": {"Cr": [1.48, -1.48]}, "list_of_orders": [{"order": "spins opposed in none of the Cr–Cr pairs at 4.85 Å and all at 5.65 Å", "energy_meV_per_magnetic_atom": -0.6}, {"order": "spins opposed in half of the Cr–Cr pairs at 4.85 Å and all at 5.65 Å", "energy_meV_per_magnetic_atom": -0.5}, {"order": "the ground state's order (spins opposed in all of the Cr–Cr pairs at 4.85 Å and all at 5.65 Å)", "energy_meV_per_magnetic_atom": -0.5}, {"order": "parallel spins", "energy_meV_per_magnetic_atom": 0}]}, "structure": {"cell": {"a": 6.862, "c": 11.295}, "sites": [["Sr", "4a", 0, 0, 0.25], ["Sr", "8h", 0.1786, 0.6786, 0], ["Cr", "4b", 0, 0.5, 0.25], ["O", "4c", 0, 0, 0], ["O", "16l", 0.1416, 0.6416, 0.3474]], "relaxed_in": "r²SCAN+U (U = 1 eV on Cr)", "starting_structure": "a guess, made by putting other elements into another crystal's structure, and relaxing or resizing it with learned potentials"}, "ground_state": {"method": "r²SCAN+U", "program": "dft", "energy_above_hull_meV_per_atom": 30}, "notes_on_the_results": {"notes": ["By their coarse meshes of k-points, the list's energies can be several meV off.", "The lowest orders that were compared lie within 1 meV per magnetic atom of each other, so in this method the crystal would order only below about 10 K, if at all, unless other pairs of spins couple more strongly.", "The magnetic order is undecided, since the lowest states are too close to rank with confidence. One of them has a net moment of 2.0 μB per formula unit, and the values are for another. Spins are opposed in all of the Cr–Cr pairs at 4.85 Å and in all at 5.65 Å. The spins form alternating (101) layers, 2.9 Å apart.", "This is the lowest state found from eight collinear starts. The list's distances and energies, per Cr, are from rougher runs with fewer k-points, on the structure relaxed from parallel spins. With the full k-points, and relaxed only where that promised a gain, this state lies 0.5 meV per Cr below parallel spins. Relaxing this order promised next to no gain, so its structure is the one to which the parallel start relaxed. The order that is lowest in the list has no final run to set against this one, so the pattern of the opposed spins is in doubt. The gap depends on the order: in r²SCAN+U and on the same k-points, another state, with a net moment of 2.0 μB per formula unit, has a gap that is 0.34 eV narrower. The list leaves out further states, from 0.0 up.", "The electrons with a U may settle in several states, and this is the lowest that a search found in this cell."]}}